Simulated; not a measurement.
{"formula": "Sc2SbTe", "space_group": "P6_3/mmc", "property": "optical response and colour of a metal", "method": {"name": "r²SCAN+rVV10", "program": "dft", "known_error": "In our tests on 21 metals, its reflectance near 633 nm missed the measured one by 4 percentage points in the median, but by 19 to 28 in copper, TiN and AuAl₂, and in an earlier test by 38 in VN."}, "notes": ["The spectrum is that of independent particles, without local fields or spin–orbit coupling. The free electrons' damping isn't calculated, but taken as 0.1 eV. The transitions between bands are smeared by 0.1 eV, and their lifetimes, which would smooth peaks and dips, are left out.", "A reflectance is a flat surface's at normal incidence, and the colour is that of its mirror reflection in daylight. They and ε are means over polarisations. The film is free-standing and has that mean ε, and the sunlight is AM1.5G. The sphere is far smaller than the wavelength, and a value for a range is a mean over photon energy. The dip is the lowest clear local minimum from 390 to 750 nm, and its place is only rough.", "The lowest plasmon is taken as the first energy at which ε₁ rises through zero with an ε₂ under 2, or under 5 if that zero is sharp. The strongest peak of energy loss can lie far higher. Over 8 eV ε₁ often grazes zero, so the plasmon can be many eV wide, and another zero could have counted. Its energy hasn't been tested against measurement."], "caution": "The crystal's structure or ground state is in some doubt; see the notes after the results.", "structure": {"cell": {"a": 4.134, "c": 13.643}, "sites": [["Sc", "4f", "1/3", "2/3", 0.6175], ["Sb", "2a", 0, 0, 0], ["Te", "2c", "1/3", "2/3", 0.25]], "relaxed_in": "r²SCAN+rVV10", "starting_structure": "a calculated one, made by putting other elements into a structure from the Materials Project or the Crystallography Open Database and relaxing it with the learned potential PET-OMat"}, "values": {"unscreened_plasma_energy_of_free_electrons_eV": 3.22, "least_unscreened_plasma_energy_over_polarisations_eV": 2.15, "polarisation_of_plasmon_and_onset": "across c", "lowest_plasmon_eV": 16.13, "interband_onset_eV": null, "reflectance_percent": {"450 nm": 37, "550 nm": 34, "633 nm": 34, "650 nm": 35}, "permittivity_at_633_nm": {"ε1": 6.0, "ε2": 9.0}, "dip_in_reflectance": {"wavelength_nm": 520, "reflectance_percent": 33}, "interband_ε2": {"0.5 eV": 8.6, "0.75 eV": 17, "1 eV": 14, "1.25 eV": 12, "1.5 eV": 9.5, "2 eV": 8.9, "3 eV": 9.3, "5 eV": 9.0}, "colour_CIELAB": {"L*": 65, "a*": 2, "b*": -3, "C*": 4}, "sunlight_absorbed_by_an_opaque_piece_percent": 60, "daylight_through_a_10_nm_film_percent": 43, "width_of_hyperbolic_range_eV": 0.23, "absorption_of_a_small_sphere_in_water_um2_per_um3": {"400 to 700 nm": 13, "700 to 1350 nm": 8.9}, "mean_interband_ε2_from_800_to_2500_nm": 13}, "ground_state": {"method": "r²SCAN+rVV10", "program": "dft", "energy_above_hull_meV_per_atom": 0, "magnetic_order": "none"}, "notes_on_the_results": {"notes": ["The free electrons' plasma energy is 3.22 eV (3.6 across c and 2.1 along c). The plasmon is given for light polarised across c, where the crystal conducts best. That polarisation's ε₁ first rises through zero at 0.96 eV, but with an ε₂ of 10 that is too damped to count as a plasmon. The lowest zero that is sharp, or has little loss, is the plasmon at 16.13 eV.", "Up to 8 eV, the mean ε₂ of the transitions between bands has local peaks of 19 at 0.8 eV, 11 at 4.2 eV and 8.8 at 6.1 eV. For light polarised across c, the ε₂ of the transitions between bands is already over 1 at 0.3 eV, the lowest energy that is looked at, so no onset is given. A clear window, in which it stays under 1 just above the plasmon, is looked for only where the plasmon lies under 5 eV.", "The absorption of a small sphere of it in water has no strong, clear peak between 0.5 and 5 eV, but rises to 51 μm² per μm³ by 5 eV. The sphere's plasmon needs ε₁ near −3.5 and a small ε₂.", "From 0.43 eV to 0.66 eV the crystal is hyperbolic: ε₁ is negative for one polarisation and positive for another, and in both larger in size than ε₂. The loss matters least at 0.48 eV, where ε is −36 + 21i across c and 16 + 9.1i along c. Its lower end is set by the positive ε₁, and just beyond it ε is 9.0 + 9.1i along c. Its upper end is set by the negative ε₁, and just beyond it ε is −14 + 14i across c.", "The remaining notes are on the crystal's structure and ground state.", "Learned potentials relaxed some other structures of this formula and put them higher, and DFT didn't calculate them, so one may still be lower."]}, "run_times": {"this_property": ["r²SCAN+rVV10 single point with independent-particle optics (8 atoms, 484 k-points, 77 empty bands): 27 min on 4 vCPUs (AMD EPYC)."]}}